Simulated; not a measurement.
{"material": "amorphous SiO₂/largely crystalline HfO₂ with an oxide layer of 75% Pr and 25% Ba", "family": "dipole layers between amorphous silica and largely crystalline hafnia", "design": {"dopant": "Ba", "codopant": "Pr", "share": 75}, "added_cations_1e14_per_cm2": {"Ba": 1.81, "Pr": 5.44}, "method": "Learned potentials made this structure. NEP89 quenched the two films, and PET-MAD relaxed them, and then, with every mass set to 25 u, melted the middle of the stack at 5000 K, held it at 3200 K for 4.5 ps, cooled it to 1400 K in 9 ps and then to 100 K, and relaxed it. r²SCAN in our DFT code at 500 eV (PAW, Γ point, dipole correction) then relaxed it for up to 12 steps, towards 0.12 eV/Å. Atoms tagged 0 stayed where the potentials put them, and those tagged 2 moved as one body. The undoped stacks' and crystalline oxides' values were calculated beforehand in our DFT code, with the same PAW files. A threshold shift is the vacuum step of a blank, which is the same stack with a layer of HfO₂, less this stack's. The learned potential is poor for open 4f shells, so it melted La in place of Pr, and only the DFT relaxation tells the two apart. There Pr is trivalent, with its 4f electrons held in the core, so their levels are left out of the gap.", "check_against_measurements": "This method missed its check: for six elements, differences between mean shifts were 0.32 V off, where 0.25 was allowed and predicting no change gives 0.44. That supports a large change's direction, and not its size. The other quantities are unchecked. No measured shift was compared for Ba. No measured shift was compared for Pr.", "limits": "There is no silicon channel, gate metal or fixed charge, and the layer was put at the interface by hand. The potentials have no explicit long-range electrostatics. PET-MAD's energies favour large dipoles more than r²SCAN's do, so it probably exaggerates differences between layers. The slab's free faces can set its gap. The melt's height is fixed by an assumed volume for each oxide, which the added thickness mostly repeats.", "note": "This is one small glass. Its step scatters from glass to glass by 0.6 to 1.2 V, depending on the layer, so only the mean of many is a prediction. A state's shares are as our DFT code divides it among the atoms, and another division would give other shares.", "caution": "Some of these results are doubtful; see the notes after them.", "zero_of_the_shifts": "The blank only adds HfO₂ to HfO₂, which should shift nothing, yet its vacuum step lies 0.26 ± 0.05 V from that of the stack with no layer, for an unknown cause. So the zero of these shifts is unsure by about that much, and those from the blank were mostly more negative than the measured ones.", "threshold_shift_of_all_cells_V": {"mean": -0.905, "standard_error": 0.081, "cells": 128, "mean_from_the_stack_with_no_layer": -0.641}, "r2SCAN": {"vacuum_step_hafnia_less_silica_eV": -1.059, "slab_gap_eV": 4.083, "highest_filled_state_shares": {"O": 0.95, "Si": 0.0, "Hf": 0.03, "Pr": 0.01, "Ba": 0.0}, "lowest_empty_state_shares": {"O": 0.43, "Si": 0.01, "Hf": 0.33, "Pr": 0.22, "Ba": 0.0}, "threshold_shift_V": -0.568, "largest_force_left_eV_per_angstrom": 0.092, "dopants": {"Ba": {"effective_coordination_number": 5.26, "oxygen_bond_angstrom": 2.741, "share_of_its_oxygens_on_Si": 0.73, "share_of_its_oxygens_on_Hf": 0.45}, "Pr": {"effective_coordination_number": 5.94, "oxygen_bond_angstrom": 2.399, "share_of_its_oxygens_on_Si": 0.26, "share_of_its_oxygens_on_Hf": 0.87}}, "Si_O_Si_bridges": 42, "oxygens_on_one_Si": 12, "O_O_bonds": 0}, "structure_from_the_learned_potentials": {"cell_angstrom": [10.5, 10.5, 30.0], "elements": "O O O Si O Si Si Si O O O O O O Si O Si Si O O O O O O Si O Si O O Si Si Si O Si O O O Si Si O O O O O O O O Si O O O Si O Si O O O O O O Si O Si O Si O Si O Si O Si O O O O O O O Hf O O O O O O Hf Hf Hf O Hf O Hf O O Hf O O O O O O O O O O Hf O O Hf O O O O Hf O Hf Hf O O O O Hf O Hf O O Hf O O O Hf Hf O O Hf Hf Hf Hf O Hf Hf O O Hf O O O O Pr Pr O Pr O Ba Ba Pr Pr O O O Pr O O", "tags": "1010001111111110011110001100010101011111001110111010111000000010011100001121121121221222111112221212112112221122111122222121122111112122222122211111111111111111111", "positions_angstrom": [[3.902, 6.088, 10.644], [4.009, 0.845, 5.95], [1.765, 9.606, 11.989], [4.506, 9.771, 6.065], [3.148, 3.468, 6.418], [2.521, 4.906, 7.014], [4.64, 5.915, 9.22], [9.085, 2.975, 9.435], [8.271, 9.608, 12.703], [7.778, 3.186, 10.347], [1.611, 1.749, 12.011], [8.896, 9.531, 18.964], [7.175, 5.296, 14.121], [9.017, 8.58, 10.302], [3.592, 4.12, 14.429], [4.399, 2.02, 8.31], [7.486, 9.611, 6.257], [4.733, 1.19, 9.694], [3.73, 0.374, 13.05], [3.356, 0.69, 10.391], [5.393, 6.966, 13.146], [7.993, 0.663, 6.115], [10.472, 0.589, 6.5], [8.596, 8.468, 5.842], [6.29, 3.786, 10.506], [5.77, 4.742, 9.279], [9.773, 7.464, 6.398], [3.448, 8.718, 5.354], [9.188, 4.302, 8.528], [2.694, 0.516, 11.876], [3.411, 1.947, 7.013], [2.798, 5.499, 11.68], [0.634, 7.739, 5.509], [0.842, 3.149, 11.585], [2.069, 1.305, 7.671], [3.514, 9.281, 18.122], [10.3, 7.977, 12.513], [8.754, 8.324, 11.926], [2.044, 9.359, 17.289], [5.078, 3.405, 14.31], [2.666, 6.396, 6.306], [0.243, 10.16, 8.895], [6.286, 4.757, 11.796], [1.812, 4.383, 11.025], [0.003, 3.686, 12.828], [9.349, 5.873, 6.325], [5.694, 10.311, 9.686], [1.22, 8.098, 11.708], [1.022, 7.916, 10.122], [8.902, 1.745, 8.394], [5.411, 2.38, 10.645], [9.834, 4.478, 7.039], [3.65, 5.318, 15.514], [6.493, 3.995, 14.873], [10.389, 2.737, 10.331], [1.863, 9.152, 7.194], [10.144, 7.732, 7.975], [6.03, 9.548, 5.484], [9.42, 3.087, 6.234], [0.948, 4.583, 7.188], [9.185, 1.55, 6.793], [3.348, 5.159, 8.371], [6.639, 6.071, 12.744], [7.209, 9.273, 7.819], [2.166, 7.961, 6.08], [8.369, 4.196, 20.351], [10.3, 8.63, 9.303], [3.408, 4.771, 12.958], [1.078, 0.036, 7.556], [4.611, 9.432, 7.663], [5.838, 8.989, 8.617], [5.655, 7.423, 9.006], [3.294, 1.15, 20.194], [8.439, 7.786, 20.809], [1.754, 4.325, 24.594], [1.119, 4.268, 16.839], [6.614, 0.951, 16.822], [4.192, 0.816, 24.644], [8.359, 1.855, 16.327], [8.889, 2.089, 18.251], [1.789, 2.578, 22.637], [0.672, 0.822, 20.946], [1.752, 0.824, 24.59], [7.005, 7.819, 24.594], [3.374, 7.163, 19.841], [5.63, 4.319, 23.12], [0.382, 4.321, 23.118], [8.298, 6.068, 24.218], [0.664, 4.275, 20.991], [9.955, 0.738, 19.301], [0.934, 9.313, 18.586], [1.92, 5.916, 20.507], [5.954, 4.376, 21.108], [4.195, 4.318, 24.644], [5.63, 0.817, 23.121], [9.443, 0.82, 24.646], [8.624, 6.33, 18.773], [1.791, 9.569, 22.636], [2.014, 8.303, 16.093], [9.446, 4.32, 24.644], [5.746, 9.354, 15.182], [5.392, 7.22, 16.955], [9.762, 2.572, 22.828], [6.315, 9.366, 18.611], [0.728, 7.798, 20.995], [8.296, 9.567, 24.22], [9.766, 9.573, 22.83], [4.513, 2.567, 22.831], [7.325, 9.616, 20.501], [2.962, 4.268, 19.862], [7.04, 6.07, 22.635], [9.764, 6.07, 22.825], [5.832, 8.001, 20.834], [7.029, 2.663, 20.504], [6.128, 6.02, 18.932], [9.94, 7.803, 19.405], [8.295, 2.569, 24.221], [4.515, 9.566, 22.828], [7.041, 9.564, 22.637], [7.005, 4.322, 24.591], [1.754, 7.818, 24.588], [7.401, 6.068, 17.12], [1.791, 6.066, 22.632], [7.096, 9.416, 16.539], [1.791, 0.326, 16.634], [4.515, 6.067, 22.828], [0.379, 0.823, 23.121], [5.955, 0.718, 20.892], [8.8, 4.674, 16.593], [3.574, 2.558, 17.282], [5.018, 7.796, 18.873], [1.989, 2.571, 20.488], [9.446, 7.818, 24.64], [8.437, 0.954, 20.584], [0.382, 7.819, 23.116], [5.633, 7.817, 23.121], [3.046, 6.067, 24.216], [3.045, 2.569, 24.219], [4.195, 7.817, 24.644], [7.342, 5.911, 20.56], [3.046, 9.566, 24.218], [7.038, 2.568, 22.638], [7.002, 0.818, 24.591], [1.725, 2.386, 16.566], [6.222, 4.485, 16.395], [8.114, 7.683, 16.341], [5.924, 2.912, 18.906], [0.973, 2.191, 18.741], [4.88, 0.995, 18.363], [4.145, 7.67, 14.934], [0.768, 6.293, 18.946], [4.304, 4.584, 17.859], [10.296, 2.212, 15.617], [0.172, 10.296, 14.284], [6.196, 0.623, 13.279], [10.044, 4.292, 18.582], [10.386, 4.525, 14.871], [7.54, 2.775, 14.711], [7.874, 6.947, 12.112], [2.12, 6.881, 12.289], [2.538, 9.512, 20.51], [2.388, 3.086, 14.742], [8.692, 10.46, 15.814]]}, "structure_after_r2SCAN": {"cell_angstrom": [10.5, 10.5, 30.0], "elements": "O O O Si O Si Si Si O O O O O O Si O Si Si O O O O O O Si O Si O O Si Si Si O Si O O O Si Si O O O O O O O O Si O O O Si O Si O O O O O O Si O Si O Si O Si O Si O Si O O O O O O O Hf O O O O O O Hf Hf Hf O Hf O Hf O O Hf O O O O O O O O O O Hf O O Hf O O O O Hf O Hf Hf O O O O Hf O Hf O O Hf O O O Hf Hf O O Hf Hf Hf Hf O Hf Hf O O Hf O O O O Pr Pr O Pr O Ba Ba Pr Pr O O O Pr O O", "tags": "1010001111111110011110001100010101011111001110111010111000000010011100001121121121221222111112221212112112221122111122222121122111112122222122211111111111111111111", "positions_angstrom": [[3.934, 6.079, 10.638], [4.009, 0.845, 5.95], [1.93, 9.525, 11.977], [4.506, 9.771, 6.065], [3.148, 3.468, 6.418], [2.521, 4.906, 7.014], [4.658, 5.91, 9.211], [9.114, 2.97, 9.438], [8.335, 9.684, 12.707], [7.808, 3.175, 10.347], [1.618, 1.647, 12.004], [9.238, 9.65, 18.991], [7.328, 5.361, 14.042], [9.046, 8.636, 10.301], [3.833, 4.157, 14.42], [4.399, 2.02, 8.31], [7.486, 9.611, 6.257], [4.766, 1.202, 9.688], [3.83, 0.417, 13.025], [3.392, 0.684, 10.366], [5.472, 6.992, 13.097], [7.993, 0.663, 6.115], [10.472, 0.589, 6.5], [8.596, 8.468, 5.842], [6.328, 3.801, 10.486], [5.79, 4.736, 9.246], [9.773, 7.464, 6.398], [3.448, 8.718, 5.354], [9.188, 4.302, 8.528], [2.78, 0.476, 11.859], [3.411, 1.947, 7.013], [2.861, 5.445, 11.677], [0.634, 7.739, 5.509], [0.911, 3.087, 11.576], [2.069, 1.305, 7.671], [3.841, 9.437, 18.135], [10.354, 8.055, 12.5], [8.806, 8.396, 11.926], [2.377, 9.445, 17.284], [5.321, 3.445, 14.28], [2.666, 6.396, 6.306], [0.243, 10.16, 8.895], [6.358, 4.804, 11.747], [1.952, 4.261, 11.026], [0.108, 3.649, 12.822], [9.349, 5.873, 6.325], [5.72, 10.321, 9.667], [1.269, 8.066, 11.689], [1.046, 7.911, 10.102], [8.902, 1.745, 8.394], [5.437, 2.402, 10.632], [9.834, 4.478, 7.039], [3.943, 5.341, 15.509], [6.738, 4.057, 14.835], [10.43, 2.732, 10.318], [1.863, 9.152, 7.194], [10.144, 7.732, 7.975], [6.03, 9.548, 5.484], [9.42, 3.087, 6.234], [0.948, 4.583, 7.188], [9.185, 1.55, 6.793], [3.348, 5.159, 8.371], [6.725, 6.117, 12.69], [7.209, 9.273, 7.819], [2.166, 7.961, 6.08], [8.725, 4.311, 20.353], [10.316, 8.633, 9.303], [3.537, 4.791, 12.963], [1.078, 0.036, 7.556], [4.611, 9.432, 7.663], [5.838, 8.989, 8.617], [5.655, 7.423, 9.006], [3.618, 1.264, 20.214], [8.79, 7.891, 20.81], [2.119, 4.434, 24.589], [1.488, 4.332, 16.878], [6.893, 1.054, 16.821], [4.558, 0.925, 24.639], [8.615, 1.982, 16.354], [9.159, 2.225, 18.287], [2.154, 2.687, 22.632], [1.007, 0.928, 20.937], [2.118, 0.934, 24.585], [7.371, 7.928, 24.59], [3.687, 7.338, 19.902], [5.996, 4.428, 23.116], [0.748, 4.431, 23.113], [8.664, 6.177, 24.213], [1.013, 4.387, 20.978], [10.246, 0.875, 19.319], [1.267, 9.365, 18.568], [2.259, 6.029, 20.498], [6.315, 4.484, 21.108], [4.561, 4.427, 24.64], [5.996, 0.926, 23.116], [9.809, 0.93, 24.641], [8.949, 6.425, 18.761], [2.156, 9.679, 22.631], [2.385, 8.341, 16.135], [9.812, 4.429, 24.639], [6.021, 9.416, 15.189], [5.601, 7.218, 17.003], [10.127, 2.682, 22.823], [6.638, 9.45, 18.603], [1.052, 7.901, 20.991], [8.662, 9.677, 24.215], [10.132, 9.682, 22.826], [4.879, 2.677, 22.826], [7.672, 9.709, 20.5], [3.298, 4.387, 19.836], [7.406, 6.179, 22.63], [10.13, 6.179, 22.82], [6.195, 8.092, 20.835], [7.388, 2.788, 20.488], [6.437, 6.103, 18.948], [10.271, 7.894, 19.397], [8.661, 2.679, 24.216], [4.881, 9.676, 22.823], [7.407, 9.673, 22.632], [7.37, 4.431, 24.586], [2.12, 7.928, 24.583], [7.702, 6.138, 17.129], [2.157, 6.176, 22.627], [7.385, 9.543, 16.522], [2.031, 0.377, 16.605], [4.881, 6.177, 22.823], [0.745, 0.932, 23.116], [6.305, 0.827, 20.846], [9.112, 4.77, 16.572], [3.897, 2.57, 17.303], [5.336, 7.887, 18.897], [2.327, 2.689, 20.485], [9.812, 7.927, 24.636], [8.787, 1.062, 20.633], [0.748, 7.928, 23.111], [5.999, 7.926, 23.116], [3.412, 6.176, 24.212], [3.411, 2.678, 24.214], [4.561, 7.926, 24.64], [7.681, 6.016, 20.556], [3.412, 9.675, 24.214], [7.404, 2.677, 22.633], [7.368, 0.928, 24.586], [2.047, 2.433, 16.622], [6.529, 4.553, 16.365], [8.337, 7.768, 16.349], [6.27, 3.056, 18.904], [1.276, 2.308, 18.749], [5.237, 1.086, 18.462], [4.436, 7.694, 15.019], [1.107, 6.392, 18.942], [4.635, 4.642, 17.835], [10.575, 2.298, 15.679], [0.372, 10.471, 14.209], [6.305, 0.725, 13.29], [10.375, 4.406, 18.571], [10.735, 4.513, 14.893], [7.804, 2.851, 14.701], [7.936, 7.016, 12.061], [2.072, 6.773, 12.254], [2.786, 9.624, 20.46], [2.638, 3.119, 14.76], [8.989, 10.58, 15.85]]}, "notes_on_the_results": {"known_limit": "Where our DFT code holds a lanthanide's 4f shell in the core, it uses pslibrary's PAW files with an added f projector. That projector was set by agreement with VASP, so a repeat in VASP isn't wholly independent. "}, "run_times": ["melt and quench of 2 cells with the learned potential PET-MAD, 64 runs (163 atoms): 4,009 to 5,451 s each on 4 vCPUs (AMD EPYC).", "r²SCAN relaxation in our DFT code, 128 runs (163 atoms): 138 to 1,197 s each on 16 vCPUs (AMD EPYC, Intel Xeon).", "HSE06 single point in our DFT code, 4 runs (163 atoms): 580 to 788 s each on 16 vCPUs (AMD EPYC)."]}